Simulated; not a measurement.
{"formula": "GdCCl", "space_group": "C2/m", "property": "orbital make-up of the electronic states", "method": {"name": "r²SCAN+rVV10, with Löwdin's projections of the states", "program": "our DFT code", "known_error": "In our tests on 61 crystals, our DFT code and VASP agreed within 0.05 eV on a centre and 1 point on a share nine times in ten, but another choice of orbitals often changes a share by 10 to 60% of itself, and typically moves a centre by 0.1 eV, or by 0.3 for an early metal's d and 0.7 for a metal's p."}, "notes": ["Our DFT code projects the states on free atoms' orbitals, made orthogonal by Löwdin's method, and our own script averages over energy, so counts and shares are approximate.", "A shell's centre is the mean energy of the middle 80% of its filled states, over all its element's atoms, and its marks are the means around their 10% and 90% points. Its count includes its share of the bonds, so a formally empty shell has one too.", "r²SCAN puts Gd's filled 4f states about 3 eV too high, and its empty ones too low.", "Energies are from the Fermi level, and states are counted down to −12 eV, or −17 for Gd 5d, C 2p and Cl 3p. A shell may have gaps between its marks, so its centre is a mean and needn't be a level. Weight in a distant band can pull a mark far out, and the centre too.", "Densities of states are of both spins, and are converged to about 5%, except beside narrow peaks and in dips. Those at the Fermi level are averaged over about 0.1 eV, so beside a steep edge they take in its tail.", "The rest of the states lies in shells that aren't named, such as most elements' outer s, or in no orbital, as between the atoms. Most metals' empty p shells aren't projected on, so their neighbours' counts and shares take in part of that weight.", "The d shell of Gd is wide enough to take in part of the neighbours' states, so its weight in the filled states and at the Fermi level can be too high.", "These states are calculated without spin–orbit coupling, which would split Gd 4f.", "The remaining notes are on the crystal's structure and ground state.", "Without a U, r²SCAN+rVV10 can turn an insulating oxide or halide with moments into a metal."], "caution": "The crystal's structure or ground state is in some doubt; see the notes after the results.", "structure": {"cell": {"a": 6.911, "b": 3.786, "c": 9.358, "beta": 95.22}, "sites": [["Gd", "4i", 0.1439, 0, 0.1616], ["C", "4i", 0.4265, 0, 0.041], ["Cl", "4i", 0.1772, 0, 0.6563]], "relaxed_in": "r²SCAN+rVV10", "starting_structure": "a calculated one from the Open Quantum Materials Database"}, "values": {"filled_shells": {"Gd 5d": {"electrons_per_atom": 1.7, "centre_eV": -4.16, "lower_mark_eV": null, "upper_mark_eV": -0.5}, "Gd 4f": {"electrons_per_atom": 7.1, "centre_eV": -5.44, "lower_mark_eV": -5.7, "upper_mark_eV": -5.0}, "C 2p": {"electrons_per_atom": 3.1, "centre_eV": null, "lower_mark_eV": null, "upper_mark_eV": -2.0}, "Cl 3p": {"electrons_per_atom": 5.4, "centre_eV": -5.09, "lower_mark_eV": -6.0, "upper_mark_eV": -4.2}}, "states_at_the_fermi_level_per_eV_per_atom": 0.25, "mean_states_per_eV_per_atom_in_ranges_from_the_fermi_level": {"−1.5 to 0 eV": 0.18, "−0.3 to 0 eV": 0.24, "0 to 0.3 eV": 0.23, "0 to 1.5 eV": 0.4}, "shares_at_the_fermi_level_percent": {"Gd 5d": 58, "C 2p": 27, "Gd 4f": 8, "Cl 3p": 4, "the rest": 3}, "states_at_the_fermi_level_per_eV_per_atom_of_its_element": {"Gd 5d": 0.44, "Gd 4f": 0.063, "C 2p": 0.2, "Cl 3p": 0.031}}, "ground_state": {"method": "r²SCAN+rVV10", "program": "our DFT code", "energy_above_hull_meV_per_atom": 0, "magnetic_order": "antiferromagnetic"}, "notes_on_the_results": {"notes": ["Part of C 2p lies far down, among the s bands, which pull its lower mark down to −9.8 eV, and can pull its centre too, which comes out at −4.80 eV, so neither is given as a value.", "Part of Gd 5d lies far down, among the s bands, which pull its lower mark down to −8.2 eV, so that isn't given as a value.", "Within 1.5 eV of the Fermi level the density of states, per eV and atom and averaged over about 0.1 eV, is highest (2.32) at the upper end of that range. Within 1.5 eV of the Fermi level it is lowest (0.13) at the lower end of that range.", "The remaining notes are on the crystal's structure and ground state.", "r²SCAN+rVV10 can choose the wrong magnetic order in a metal."]}, "run_times": {"this_property": ["Our DFT code, r²SCAN+rVV10 single point with density of states (12 atoms, 600 k-points, 3,240-point k-mesh for the density of states, spin-polarised): 5.1 min on 16 vCPUs (Intel Xeon)."]}}